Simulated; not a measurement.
{"formula": "CuRuF7", "space_group": "Imma", "property": "lattice thermal conductivity", "of": {"temperature_K": 300}, "method": {"name": "the phonons' Boltzmann equation with three-phonon, four-phonon and isotope scattering but none by spins, and wave-like tunnelling between branches, on forces from r²SCAN", "program": "The DFT code, phono3py 4.13 and FourPhonon 1.3, with our own scripts for the force constants", "known_error": "In our tests near 300 K, some in PBEsol, crystals that were too anharmonic for this method or had imaginary modes came out at 0.3 to 4 times the measured value."}, "notes": ["The crystal is taken as perfectly ordered, and any mixing of its elements on one kind of site, as in a solid solution, would usually lower the conductivity, and greatly if their masses differ widely.", "An element's sites are numbered in the order in which the structure lists them.", "Wavevectors q are in the reciprocal axes of the conventional cell. After ≡ comes the shortest equivalent one.", "The remaining notes are on the crystal's structure and ground state.", "r²SCAN can choose the wrong magnetic order, or give one to a crystal that really has none."], "caution": "Some of these results are doubtful; see the notes after them.", "structure": {"cell": {"a": 7.013, "b": 11.051, "c": 6.851}, "sites": [["Cu", "4c", 0.25, 0.25, 0.25], ["Ru", "4a", 0, 0, 0], ["F", "4e", 0, 0.25, 0.3334], ["F", "8h", 0, 0.0315, 0.7361], ["F", "16j", 0.1894, 0.1193, 0.0385]], "relaxed_in": "r²SCAN", "starting_structure": "a guess, made by putting other elements into another crystal's structure, and relaxing or resizing it with learned potentials"}, "values": {"conductivity_W_per_m_K": null}, "ground_state": {"method": "r²SCAN", "program": "dft", "energy_above_hull_meV_per_atom": 0, "magnetic_order": "antiferromagnetic"}, "notes_on_the_results": {"notes": ["The conductivity isn't settled, since at 300 K the calculated widths of its phonons are on average 12.7% of their frequencies, and we trust this perturbation theory only up to 8%. Without four-phonon scattering, whose calculated rates are unsure once they are so high, the mean width would be 4.5%. The fitted force constants give no imaginary phonon.", "The solution itself came to 0.84 W/(m K), as a mean over directions. That and the figures below may be far off, and count as no values. In our tests, crystals that were too anharmonic mostly came out at 0.4 to 0.9 times their measured conductivities, but CuI at 4 times. The force constants were fitted to the forces in 78 randomly displaced supercells, with Born charges found by perturbation theory with PBEsol+U, on the crystal as relaxed in that, with a U of 7 eV on Cu and 3.5 eV on Ru.", "By direction, the solution came to 1.09 W/(m K) along a, 0.92 along b and 0.51 along c.", "The forces are those of the antiferromagnetic state that was calculated, at 0 K. Its spins then have less symmetry than the crystal, so the fit averages the force constants over their domains, and misses the harmonic forces by 0.8%. Heat that the spins carry is left out, and so is their scattering of phonons. That scattering would lower the lattice's part, above all where the spins are disordered. In our test at 300 K, MnF₂, MnO and MnTe, and NiO and Fe₂O₃ with a U, came out at 0.7 to 1.4 times their measured conductivities, but Cr₂O₃ at 3.4 times.", "The heat capacity is 2.29 MJ/(m³ K). In displacements as large as classical thermal motion's, the cubic forces are 19% of the harmonic ones. The strongest bonds set that figure, which says little of a loosely held atom. Over all the modes, most of which carry little heat, the phonons' widths are on average 12.7% of their frequencies, and would be 4.5% without four-phonon scattering. Four-phonon collisions make 36% of the scattering of those that carry the heat.", "Half of the heat is carried by phonons below 47 cm⁻¹, and nine tenths below 404, in a spectrum that reaches 737 and whose widest gap runs from 416 to 504. Half is carried by free paths of over 1.1 nm, in modes that hold 3.2% of the heat capacity. Half is carried by phonons that are faster than 1.7 km/s, and half by those that live longer than 0.75 ps. These medians follow whichever modes still carry the heat, so more scattering can raise them. Those figures are of the mean over directions. In the worst one, half of the heat is carried by modes that hold 0.79% of the heat capacity, and the carriers' velocities have a median component that way of 0.95 km/s, and their lifetimes a median of 1.2 ps. In the best, those are 1.3%, 1.9 km/s and 0.60 ps.", "By frequency, in steps of 100 cm⁻¹ from zero, the shares of the heat are 55, 12, 10, 10, 2 and 6%, with 4% above 600. By branch, counted from the lowest at each wavevector, the first 6 carry 17, 20, 14, 1, 0 and 1%, and the other 48 together 48%.", "These are the 8 modes with the largest shares of the heat on this mesh of 490 wavevectors, each with its number of equivalent wavevectors, its frequency, speed and lifetime, and their joint share: branch 3 at q = (1/7, 0, 0), ×2, 32 cm⁻¹, 4.3 km/s, 13 ps, 7.1%; branch 2 at q = (1/7, 1/5, 1/7), ×8, 25 cm⁻¹, 2.2 km/s, 5.4 ps, 2.2%; branch 2 at q = (1/7, 1/5, 0), ×4, 22 cm⁻¹, 2.4 km/s, 6.5 ps, 1.8%; branch 1 at q = (1/7, 1/5, 1/7), ×8, 17 cm⁻¹, 1.9 km/s, 5.8 ps, 1.8%; branch 2 at q = (0, 1/5, 0), ×2, 12 cm⁻¹, 2.1 km/s, 17 ps, 1.8%; branch 1 at q = (1/7, 0, 1/7), ×4, 15 cm⁻¹, 1.9 km/s, 7.6 ps, 1.4%; branch 2 at q = (0, 0, 1/7), ×2, 13 cm⁻¹, 1.7 km/s, 14 ps, 1.3%; branch 3 at q = (1/7, 1/5, 0), ×4, 36 cm⁻¹, 3.5 km/s, 2.1 ps, 1.2%. The modes nearest Γ also stand for the longer waves that the mesh misses, so their shares, and those of the lowest frequencies, depend on the mesh. The four-phonon rates are sampled at random, so the lifetime and share of a mode that is scattered mostly that way can be far off.", "It would be 51% higher without four-phonon scattering, the same with one isotope of each element, and 1% lower by relaxation times, which treat every collision as resisting the flow. Tunnelling between modes gives 49% of it, or 0.41 W/(m K), which is left out of the shares of the heat above. Our own correction for the longest sound waves, which phono3py's mesh samples poorly, gives 5% of the conductivity. In grains of 100 nm, whose walls scatter every phonon, it is 0.81 W/(m K), or 96% as much. That includes 0.41 W/(m K) of tunnelling, which was calculated again with the walls' scattering added to the modes' widths. Of the heat in those grains, tunnelling aside, half is carried below 77 cm⁻¹ and nine tenths below 522, and the lowest three branches carry 47%. With tunnelling, the conductivity within such a grain is 1.03 W/(m K) along a, 0.89 along b and 0.50 along c. Tunnelling isn't calculated again for the mean values without four-phonon scattering and with one isotope of each element, but is held at 0.41 W/(m K).", "By the fitted force constants, the lowest optical mode at Γ is 54 cm⁻¹, with 45% of its kinetic energy on F (25% on F3 and 15% on F2), 41% on Ru and 14% on Cu; and the lowest mode of the waves that double the cell, at the zone-boundary point q = (0, 0, 1) ≡ (0, 1, 0), is 17 cm⁻¹, moving the atoms mostly along c, with 51% of its kinetic energy on F (32% on F3 and 18% on F2) and 49% on Ru. Under 40 cm⁻¹ the fit can be off by tens of cm⁻¹, and can hide a weak instability. A mode can be low because its atoms are heavy, so these shares needn't show which atom is held most loosely.", "At 300 K its phonons are strongly damped. Heat then also shifts their frequencies, which is left out, and can change the value by a third or more.", "In its harmonic spectrum, by frozen waves, a mode at Γ or on the zone's boundary is too soft, beside the calculation's noise, to be sure of its frequency or that it's real.", "The remaining notes are on the crystal's structure and ground state.", "In its magnetic order, a distortion strains the crystal by up to 0.7% and shifts atoms by up to 0.03 Å, which is averaged out in the structure that is given.", "Without a U, the gap in r²SCAN of a compound with moments on an open d shell can be several times too narrow.", "The ground state leaves out spin–orbit coupling, which is strong on Ru, and can change or remove the moments, and with them the order and any gap."]}, "run_times": {"this_property": ["Drawing of randomly displaced supercells: 2 s on 4 vCPUs (AMD EPYC).", "r²SCAN single point, 82 runs (spin-polarised): from 20 s (54 atoms, 9 k-points) to 92 s (90 atoms, 16 k-points) on 16 vCPUs, summing to 56 min.", "PBEsol+U single point, 4 runs (18 atoms, spin-polarised): from 14 s (24 k-points, light settings) to 17 s (32 k-points) on 4 vCPUs (AMD EPYC), summing to 60 s.", "PBEsol+U single point (18 atoms, 144 k-points, spin-polarised): 23 s on 16 vCPUs (AMD EPYC).", "PBEsol+U search for the lowest filling of the orbitals, 2 runs (18 atoms, spin-polarised, light settings): 13 s (2×2×2 k-mesh) and 16 s (16 k-points) on 4 vCPUs (AMD EPYC).", "PBEsol+U relaxation, 2 runs (18 atoms, spin-polarised): 11 s (48 k-points, 2 steps) and 19 s (32 k-points, 8 steps) on 16 vCPUs (AMD EPYC).", "PBEsol+U single point with band energies, 3 runs (18 atoms, 144 k-points, spin-polarised): from 19 s (bands at 17 k-points) to 34 s (bands at 117 k-points) on 16 vCPUs (AMD EPYC), summing to 87 s.", "PBEsol+U DFPT permittivity and Born charges with their ground state (18 atoms, 60 k-points, further k-points of its own for the field's response, spin-polarised): 68 s on 16 vCPUs (AMD EPYC).", "phono3py and FourPhonon, phonon Boltzmann transport with three-phonon scattering and randomly sampled four-phonon processes, after a fit of force constants to given forces (18 atoms, 490 three-phonon q-points): 4.0 min on 16 vCPUs (AMD EPYC).", "Together these used 17 vCPU-hours."]}}